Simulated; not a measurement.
{"formula": "CeMgI6", "space_group": "P-31m", "property": "orbital make-up of the electronic states", "method": {"name": "r²SCAN+rVV10, with Löwdin's projections of the states", "program": "our DFT code", "known_error": "In our tests on 61 crystals, our DFT code and VASP agreed within 0.05 eV on a centre and 1 point on a share nine times in ten, but another choice of orbitals often changes a share by 10 to 60% of itself, and typically moves a centre by 0.1 eV, or by 0.3 for an early metal's d and 0.7 for a metal's p."}, "notes": ["Our DFT code projects the states on free atoms' orbitals, made orthogonal by Löwdin's method, and our own script averages over energy, so counts and shares are approximate.", "A shell's centre is the mean energy of the middle 80% of its filled states, over all its element's atoms, and its marks are the means around their 10% and 90% points. Its count includes its share of the bonds, so a formally empty shell has one too.", "Energies are from the valence-band top, and states are counted down to −12 eV, or −17 for Ce 5d and I 5p. A shell may have gaps between its marks, so its centre is a mean and needn't be a level. Weight in a distant band can pull a mark far out, and the centre too.", "The shares of the highest filled and the lowest empty state are means over any states that are degenerate with them. Those within 0.3 eV can differ, since a flatter band nearby can outweigh that state.", "Most metals' empty p shells aren't projected on, so their neighbours' counts and shares take in part of that weight.", "The d shell of Ce is wide enough to take in part of the neighbours' states, so its weight in the filled states can be too high.", "These states are calculated without spin–orbit coupling, which would split Ce 4f and I 5p.", "The remaining notes are on the crystal's structure and ground state.", "r²SCAN leaves the 4f electron of trivalent Ce at the Fermi level, which can make an insulator a metal. A partly filled 4f shell has several states in r²SCAN, and a calculation can end in one that is up to 0.1 eV per atom above the lowest."], "caution": "The crystal's structure or ground state is in some doubt; see the notes after the results.", "structure": {"cell": {"a": 7.258, "c": 7.221}, "sites": [["Ce", "1a", 0, 0, 0], ["Mg", "1b", 0, 0, 0.5], ["I", "6k", 0.3257, 0, 0.2602]], "relaxed_in": "r²SCAN+rVV10", "starting_structure": "a calculated one from the Alexandria database"}, "values": {"filled_shells": {"Ce 5d": {"electrons_per_atom": 2.2, "centre_eV": null, "lower_mark_eV": null, "upper_mark_eV": -1.2}, "Ce 4f": {"electrons_per_atom": 1.1, "centre_eV": -0.86, "lower_mark_eV": -1.7, "upper_mark_eV": -0.4}, "I 5p": {"electrons_per_atom": 5.3, "centre_eV": -1.53, "lower_mark_eV": -2.8, "upper_mark_eV": -0.5}}, "shares_within_0.3_eV_of_the_valence_band_top_percent": {"I 5p": 95, "Ce 4f": 4}, "shares_within_0.3_eV_of_the_conduction_band_bottom_percent": {"Ce 4f": 95, "I 5p": 4}, "shares_of_the_highest_filled_state_percent": {"I 5p": 100}, "shares_of_the_lowest_empty_state_percent": {"Ce 4f": 99, "I 5p": 1}}, "ground_state": {"method": "r²SCAN+rVV10", "program": "our DFT code", "energy_above_hull_meV_per_atom": 69, "magnetic_order": "none"}, "notes_on_the_results": {"notes": ["Part of Ce 5d lies far down, among the s bands, which pull its lower mark down to −10.9 eV, and can pull its centre too, which comes out at −2.95 eV, so neither is given as a value.", "The remaining notes are on the crystal's structure and ground state.", "The crystal's relaxation began in space group C2/m with 8 atoms in the primitive cell, and ended within 0.03 Å of the higher symmetry of space group P-31m.", "At its size, the gap in r²SCAN+rVV10 is typically 20 to 40% too narrow, by our tests, and can be under half the real one.", "Its Ce comes out tetravalent, with no moment, which is doubtful in a compound without N, O, F or Cl: in our tests Ce was trivalent in all 30 such compounds that had a gap and a measured structure, though most of their formulas ask for that. So the real crystal, if it exists, may have moments on Ce, and then a narrower gap or none, whatever the method's usual error."]}, "run_times": {"this_property": ["Our DFT code, r²SCAN+rVV10 single point with density of states (8 atoms, 100 k-points, 648-point k-mesh for the density of states): 70 s on 16 vCPUs (Intel Xeon)."]}}